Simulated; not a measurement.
{"formula": "CuInZrTe2Se", "space_group": "Cmcm", "property": "Bader charges", "method": {"name": "r²SCAN+rVV10, with Bader's analysis of the density", "program": "our DFT code", "known_error": "In our tests on over 100 crystals, our DFT code's and VASP's mean charges of an element differed by 0.01 e in the median, and by about 0.3 e at most, in perchlorates, where our DFT code's match a calculation with all the electrons."}, "notes": ["A Bader charge is not an oxidation state: in a salt it's usually smaller, and in an alloy it also counts how the atoms share the space.", "Our own script averages the atoms' charges, and gives any maximum of the density on a bond between two like atoms of a non-metal or metalloid to those atoms.", "Electrons between the atoms, as in an electride, count as an atom's unless the density has a maximum there.", "The values leave out spin–orbit coupling.", "The remaining notes are on the crystal's structure and ground state.", "r²SCAN+rVV10 puts Cu's and Ag's filled d levels too high, so such a compound's gap is typically 0.6 to 1.1 eV too narrow, and can close."], "values": {"mean_charges_e": {"Cu": 0.21, "In": 0.66, "Zr": 1.81, "Te": -0.84, "Se": -1.01}, "mean_basin_volumes_Å3": {"Cu": 14.3, "In": 25.4, "Zr": 14.6, "Te": 35.2, "Se": 26.6}}, "structure": {"cell": {"a": 3.981, "b": 14.814, "c": 10.257}, "sites": [["Cu", "4c", 0, 0.4701, 0.25], ["In", "4c", 0, 0.7334, 0.25], ["Zr", "4a", 0, 0, 0], ["Te", "8f", 0, 0.361, 0.0542], ["Se", "4c", 0, 0.0653, 0.25]], "relaxed_in": "r²SCAN+rVV10", "starting_structure": "a calculated one from the Open Quantum Materials Database"}, "ground_state": {"method": "r²SCAN+rVV10", "program": "our DFT code", "energy_above_hull_meV_per_atom": 61, "magnetic_order": "none"}, "run_times": {"this_property": ["Our DFT code, r²SCAN+rVV10 single point with Bader charges (12 atoms, 320 k-points): 23 s on 16 vCPUs (AMD EPYC)."]}}